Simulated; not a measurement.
{"material": "amorphous Si₂N₂O", "defect": "Ir in place of Si", "method": "These results are calculated by density functional theory, in the hybrid HSE06 unless a key names another functional. The film is modelled by 6 periodic cells, with no surface, which were chosen from 32 for a low energy, a wide gap and few dangling bonds. First the learned potential PET-MAD-S 1.6 quenched 1 from the melt at about 60 K/ps, with springs to keep hot anions from pairing; learned NEP potentials quenched 5 from the melt at about 4 K/ps and a chosen density, with springs against gas molecules, and the learned PET-MAD-S 1.6 annealed those. r²SCAN then aged each by keeping whichever of over 100 local disturbances lowered it, and r²SCAN+rVV10 relaxed it to zero stress. Plain r²SCAN then relaxed its atoms once more. Each site is a random Si atom of a cell. The film only relaxes about the defect, and isn't melted or annealed with it, so an impurity that was there during growth may be bonded otherwise. Our plane-wave PAW DFT code relaxed each charge at fixed volume and spin, first in r²SCAN (500 eV) from distorted starts and from the neighbouring charges' structures, and then in HSE06 (450 eV) from the best of those, at the k-point (¼, ¼, ¼), with Γ too for the band edges. Spin–orbit coupling and zero-point motion are left out. Charged cells have Kumagai and Oba's correction, and vertical levels that of Gake et al., both in our own code, with the film's dielectric constants from perturbation theory in r²SCAN, at Γ in one to three of its cells.", "known_error": "In our tests, mostly on vacancies, H and main-group guests in oxides and nitrides, a site's thermodynamic level in HSE06 moved by 0.05 eV in VASP at the same structures (root mean square), by 0.2 in a cell four times as large, and by 0.2 with 60% more starts, which moved a mean of six sites by 0.1. Most hardly moved, and a few by 1 eV or more. Those starts moved HSE06's vertical levels by 0.4 eV, and formation energies in both HSE06 and r²SCAN by 0.2, apart from two sites in Si₃N₄. Where we compared them, HSE06's gaps of such cells lay from about 1.5 eV under measured ones (SiO₂ and AlN) to about 1 over (Nb₂O₅), so whether a level near an edge is in a real film's gap isn't settled.", "check_against_measurements": "We found no measured level of an identified defect in an amorphous nitride. In HSE06, eleven vertical levels in amorphous oxides were 0.9 eV from measured absorption, photoemission and detrapping energies (root mean square), which misses our bar of 0.6, though an absorption also has the attraction that these leave out. The error in a change was 1.2 eV, against 2.1 for predicting none. HSE06's thermodynamic levels in two silicate glasses failed against redox potentials in melts: under 80% of pairs were in order, and changes were worse than predicting none. A melt compensates each charge and these cells don't, and the errors follow the defect's charge, by about 1 eV for each unit.", "definitions": "A level is the Fermi level at which two relaxed charges are equal in energy, whatever barrier lies between them. A vertical level keeps the atoms of its first charge, and has no attraction between electron and hole. Each method's edges are its own highest filled and lowest empty levels of the same cell with nothing added. They can be tail states, and they and the film's own traps can lie on the miscoordinated atoms that a fast quench leaves. U is the level at which a charge gains an electron less that at which it loses one. It is given only at sites where every carrier is on or beside the defect, and the spin on the Ir changes in both steps with no bond between anions made or broken, so its mean needn't be the difference of the mean levels. A carrier counts as spread if under about half of it lies in a sphere of 15 atoms' volume. So small a cell can't hold a shallow, hydrogen-like state. A state with no unpaired electron is spin-restricted. Each method has its own state of each charge, which is the lowest that it found, except that one with a spread carrier has to be 0.7 eV lower to count, and one with a carrier trapped elsewhere 0.5 eV. Charges that weren't tried can be lower, as the film itself can trap further carriers. A bond is any contact within 0.45 Å of the covalent radii's sum that no third atom bridges at over 80°. Formation energies have the Fermi level at the method's own valence edge, and exchange atoms with fcc Ir and Si. They leave out what the glass itself gained, where undoing the defect shows a gain. If the Ir held all the change, its formal valence would be the charge plus 4. An atom's spin or share is that in its Voronoi cell.", "charges_tried": ["+1", "0", "−1", "−2"], "charges_left_out_as_too_large_for_the_cell": ["−3"], "site": "2 of 6", "place_angstrom": [7.35, 10.28, 10.2], "bonds_of_the_Si_that_was_there_in_r2scan": "O at 1.63, N at 1.72, N at 1.73, N at 1.75 Å", "the_host_cells_atoms_by_number_of_bonds_in_r2scan": {"N": {"3": 44}, "O": {"2": 21, "3": 1}, "Si": {"4": 43, "5": 1}}, "structure_before_relaxing_made_from_the_r2scan_host": {"lattice_angstrom": [[11.263, -0.016, 0.034], [-0.017, 10.903, 0.056], [0.034, 0.056, 10.665]], "positions_angstrom": {"N1": [6.02, 0.72, 3.54], "N2": [8.65, 7.94, 7.77], "N3": [4.71, 7.51, 4.01], "N4": [7.74, 3.04, 8.18], "N5": [6.32, 3.41, 5.76], "N6": [2.37, 7.29, 5.45], "N7": [6.5, 10.7, 0.97], "N8": [9.62, 5.68, 1.91], "N9": [10.69, 3.6, 8.2], "N10": [6.73, 6.62, 5.93], "N11": [1.25, 10.53, 1.09], "N12": [2.36, 8.03, 0.31], "N13": [1.79, 3.39, 8.07], "N14": [4.74, 6.95, 9.86], "N15": [2.64, 7.97, 8.29], "N16": [6.69, 5.69, 8.48], "N17": [4.61, 8.49, 6.54], "N18": [7.08, 6.24, 0.83], "N19": [3.99, 10.61, 2.2], "N20": [11.16, 1.14, 9.6], "N21": [6.16, 3.87, 10.51], "N22": [10.05, 3.63, 3.53], "N23": [0.13, 8.1, 6.72], "N24": [7.45, 0.67, 6.04], "N25": [9.88, 1.01, 4.5], "N26": [3.45, 3.3, 0.99], "N27": [0.91, 2.76, 0.24], "N28": [10.05, 10.53, 7.37], "N29": [9.3, 9.41, 5.38], "N30": [0.41, 9.38, 9.29], "N31": [7.08, 8.58, 10.02], "N32": [9.05, 10.04, 9.87], "N33": [0.37, 3.45, 5.36], "N34": [3.88, 5.75, 7.33], "N35": [4.93, 4.99, 4.56], "N36": [2.87, 6.47, 2.73], "N37": [0.07, 6.18, 4.13], "N38": [4.34, 9.75, 10.13], "N39": [4.14, 2.52, 3.79], "N40": [4.3, 4.11, 8.98], "N41": [4.5, 10.82, 5.25], "N42": [9.05, 2.83, 6.14], "N43": [6.81, 9.15, 4.66], "N44": [0.33, 7.7, 1.61], "O45": [0.87, 5.58, 6.73], "O46": [2.13, 9.99, 6.81], "O47": [8.67, 4.71, 10.08], "O48": [5.34, 8.25, 1.4], "O49": [2.15, 9.01, 3.32], "O50": [10.62, 1.09, 1.84], "O51": [9.45, 7.24, 10.31], "O52": [1.65, 5.37, 0.57], "O53": [4.24, 11.06, 7.78], "O54": [6.55, 0.19, 8.98], "O55": [9.15, 7.69, 3.39], "O56": [7.66, 3.94, 2.01], "O57": [3.64, 3.22, 6.32], "O58": [5.13, 4.85, 2.14], "O59": [8.9, 5.35, 7.1], "O60": [8.79, 10.11, 2.89], "O61": [8.21, 1.54, 2.19], "O62": [2.38, 0.68, 3.57], "O63": [4.5, 1.57, 9.88], "O64": [5.68, 2.27, 1.63], "O65": [7.86, 5.13, 4.17], "O66": [1.39, 3.97, 2.74], "Si67": [9.17, 3.78, 7.54], "Si68": [4.98, 9.83, 1.1], "Si69": [5.76, 7.96, 5.31], "Si70": [3.78, 10.08, 6.59], "Si71": [7.27, 4.25, 9.29], "Si72": [10.47, 6.95, 2.75], "Si73": [2.31, 10.43, 2.49], "Si74": [4.16, 0.69, 3.67], "Si75": [7.44, 2.35, 6.53], "Si76": [3.55, 8.22, 9.74], "Si77": [7.74, 6.49, 7.34], "Si78": [1.84, 6.79, 1.35], "Si79": [8.65, 8.37, 9.45], "Si80": [8.77, 5.95, 0.44], "Si81": [2.97, 7.76, 3.92], "Si82": [6.52, 4.7, 1.21], "Si83": [4.6, 3.12, 10.29], "Si84": [6.26, 10.78, 5.0], "Si85": [4.7, 3.4, 5.12], "Si86": [1.82, 3.86, 1.15], "Si87": [3.39, 7.29, 6.86], "Si88": [8.44, 8.99, 4.02], "Si89": [8.8, 4.58, 2.96], "Si90": [10.44, 10.63, 9.03], "Si91": [3.3, 4.08, 7.65], "Si92": [0.54, 2.77, 9.19], "Si93": [6.69, 1.04, 2.08], "Si94": [9.17, 0.13, 5.87], "Si95": [4.92, 0.19, 9.16], "Si96": [4.42, 5.98, 3.3], "Si97": [4.96, 5.7, 8.7], "Si98": [6.57, 5.06, 5.15], "Si99": [0.39, 1.11, 0.57], "Si100": [9.43, 0.71, 2.86], "Si101": [6.05, 7.44, 0.16], "Si102": [0.29, 4.42, 3.88], "Si103": [0.62, 4.0, 6.96], "Si104": [0.92, 8.96, 0.34], "Si105": [0.73, 6.83, 5.68], "Si106": [1.29, 8.92, 7.8], "Si107": [9.85, 8.82, 6.84], "Si108": [4.48, 3.11, 2.29], "Si109": [10.15, 2.64, 4.91], "Ir110": [7.35, 10.28, 10.2]}}, "gap_in_hse06_ev": 4.63, "gap_in_r2scan_ev": 3.67, "levels": [{"charges": "+1/0", "above_valence_edge_in_hse06_ev": 0.9, "below_conduction_edge_in_hse06_ev": 3.73, "above_valence_edge_in_r2scan_ev": 0.42}, {"charges": "0/−1", "above_valence_edge_in_hse06_ev": 2.46, "below_conduction_edge_in_hse06_ev": 2.16, "above_valence_edge_in_r2scan_ev": 1.97}, {"charges": "−1/−2", "above_valence_edge_in_hse06_ev": 4.23, "below_conduction_edge_in_hse06_ev": 0.4, "above_valence_edge_in_r2scan_ev": 3.46}], "vertical_levels": [{"from_charge": "+1", "to_charge": "0", "above_valence_edge_in_hse06_ev": 1.93, "below_conduction_edge_in_hse06_ev": 2.7}, {"from_charge": "0", "to_charge": "+1", "above_valence_edge_in_hse06_ev": -0.02, "below_conduction_edge_in_hse06_ev": 4.65, "notes_on_hse06": ["Here it lies within the valence band."]}, {"from_charge": "0", "to_charge": "−1", "above_valence_edge_in_hse06_ev": 3.32, "below_conduction_edge_in_hse06_ev": 1.31}, {"from_charge": "−1", "to_charge": "0", "above_valence_edge_in_hse06_ev": 1.64, "below_conduction_edge_in_hse06_ev": 2.99}, {"from_charge": "−1", "to_charge": "−2", "above_valence_edge_in_hse06_ev": 5.16, "below_conduction_edge_in_hse06_ev": -0.53, "notes_on_hse06": ["Here it lies within the conduction band."]}, {"from_charge": "−2", "to_charge": "−1", "above_valence_edge_in_hse06_ev": 3.13, "below_conduction_edge_in_hse06_ev": 1.5}], "u_by_charge_in_hse06_ev": {"0": 1.57, "−1": 1.76}, "states_in_hse06": [{"charge": "+1", "unpaired_electrons": 0, "carriers": "on or beside the defect", "lowest_of_the_charges_tried_at_fermi_levels": "below 0.90 eV", "formation_energy_in_r2scan_ev": 6.81, "correction_included_in_hse06_ev": 0.46, "bonds_of_the_added_Ir": "O at 1.82, N at 1.84, N at 1.90, N at 1.97 Å", "other_minima": [{"uncorrected_energy_over_this_in_hse06_ev": 0.44, "unpaired_electrons": 2}], "unpaired_electrons_tried_in_either_method": [0, 2, 4], "starts": {"HSE06": 2, "r²SCAN": 17}, "largest_force_ev_per_angstrom": 0.007, "relaxed_positions_of_atoms_that_moved_over_0.15_angstrom": {"N32": [9.19, 9.91, 9.84], "O53": [4.03, 11.05, 7.8], "O54": [6.38, 0.39, 8.83], "Si95": [4.73, 0.22, 9.15], "Ir110": [7.43, 10.56, 10.16]}}, {"charge": "0", "unpaired_electrons": 1, "carriers": "on or beside the defect", "lowest_of_the_charges_tried_at_fermi_levels": "above 0.90 eV and below 2.46 eV", "formation_energy_in_r2scan_ev": 7.23, "bonds_of_the_added_Ir": "O at 1.88, N at 1.92, N at 1.93, N at 1.97 Å", "atoms_with_most_spin": [{"atom": "Ir110", "spin": 0.61}, {"atom": "N7", "spin": 0.18, "from_the_added_atom_angstrom": 1.9, "bonds": "Si at 1.71, Si at 1.72, Ir at 1.92 Å"}], "other_minima": [{"uncorrected_energy_over_this_in_hse06_ev": 1.0, "unpaired_electrons": 3}], "unpaired_electrons_tried_in_either_method": [1, 3, 5], "starts": {"HSE06": 2, "r²SCAN": 20}, "largest_force_ev_per_angstrom": 0.013, "relaxed_positions_of_atoms_that_moved_over_0.15_angstrom": {"N7": [6.35, 10.83, 1.0], "N30": [0.57, 9.39, 9.26], "N31": [7.23, 8.6, 10.06], "N32": [9.31, 9.86, 9.84], "O51": [9.51, 7.1, 10.22], "O53": [4.07, 11.05, 7.83], "O54": [6.34, 0.5, 8.95], "O63": [4.25, 1.62, 9.93], "Si90": [10.6, 10.59, 8.98], "Si95": [4.75, 0.26, 9.2], "Ir110": [7.53, 10.54, 10.17]}}, {"charge": "−1", "unpaired_electrons": 0, "carriers": "on or beside the defect", "lowest_of_the_charges_tried_at_fermi_levels": "above 2.46 eV and below 4.23 eV", "formation_energy_in_r2scan_ev": 9.2, "correction_included_in_hse06_ev": 0.11, "bonds_of_the_added_Ir": "O at 1.93, N at 1.96, N at 1.98, N at 2.00 Å", "other_minima": [{"uncorrected_energy_over_this_in_hse06_ev": 0.31, "unpaired_electrons": 2}], "unpaired_electrons_tried_in_either_method": [0, 2, 4], "starts": {"HSE06": 2, "r²SCAN": 21}, "largest_force_ev_per_angstrom": 0.033, "relaxed_positions_of_atoms_that_moved_over_0.15_angstrom": {"N7": [6.24, 10.94, 0.92], "N30": [0.65, 9.42, 9.25], "N31": [7.27, 8.59, 10.09], "N32": [9.42, 9.8, 9.85], "N40": [4.21, 4.21, 9.08], "O51": [9.52, 7.05, 10.19], "O54": [6.36, 0.53, 9.01], "O63": [4.17, 1.65, 9.9], "O64": [5.7, 2.45, 1.77], "Si90": [10.63, 10.58, 8.97], "Si95": [4.8, 0.28, 9.25], "Ir110": [7.63, 10.53, 10.19]}}, {"charge": "−2", "unpaired_electrons": 1, "carriers": "on or beside the defect", "lowest_of_the_charges_tried_at_fermi_levels": "above 4.23 eV", "formation_energy_in_r2scan_ev": 12.66, "correction_included_in_hse06_ev": 0.78, "bonds_of_the_added_Ir": "N at 1.97, O at 1.99, N at 2.02, N at 2.28 Å", "atoms_with_most_spin": [{"atom": "Ir110", "spin": 0.73}, {"atom": "N31", "spin": 0.13, "from_the_added_atom_angstrom": 2.3, "bonds": "Si at 1.63, Si at 1.63, Ir at 2.28 Å"}], "other_minima": [{"uncorrected_energy_over_this_in_hse06_ev": 0.24, "unpaired_electrons": 3}], "unpaired_electrons_tried_in_either_method": [1, 3], "starts": {"HSE06": 2, "r²SCAN": 15}, "largest_force_ev_per_angstrom": 0.016, "relaxed_positions_of_atoms_that_moved_over_0.15_angstrom": {"N7": [6.26, 10.96, 0.92], "N30": [0.66, 9.44, 9.23], "N32": [9.45, 9.81, 9.89], "O53": [4.08, 11.03, 7.85], "O54": [6.35, 0.6, 8.95], "O61": [8.16, 1.59, 2.33], "O63": [4.16, 1.62, 9.92], "O64": [5.71, 2.46, 1.78], "Si90": [10.61, 10.59, 8.98], "Ir110": [7.72, 10.71, 10.19]}}]}